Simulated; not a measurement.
{"formula": "Cs4Pr3BiS8", "space_group": "R-3m", "property": "refractive index and optical absorption", "method": {"name": "r²SCAN+rVV10 by independent particles, moved to HSE06's gap, without excitons, local fields, phonons or spin–orbit coupling", "program": "our DFT code", "known_error": "We have no test with 4f electrons held in the core, and in our tests on 54 other crystals with direct gaps over 1.2 eV, it missed the refractive index measured below the gap by 3% on average."}, "notes": ["If p, d or f levels of Bi form a band edge, spin–orbit coupling mixes them, which can brighten a weak or forbidden transition, though not one that parity forbids, and can shrink the spread between polarisations. The 4f electrons of Pr are held in the core, so every transition from or to them is missing, and the real crystal can absorb light below these onsets.", "The onsets share the error of HSE06's gap. In our tests on six semiconductors with 4f electrons in the core, HSE06's gap was narrower than the measured one, mostly an edge of absorption, by 0.35 eV on average and by up to 0.6.", "The remaining notes are on the crystal's structure and ground state.", "Pr is calculated as trivalent, with its 4f electrons held in the core, so their moment and levels are left out. Its PAW file is pslibrary's, regenerated with an added f projector that was set by agreement with VASP.", "The gap in r²SCAN+rVV10 is usually too narrow, but the 4f levels that are left out, above all Pr's and Tb's, can really lie inside a wide gap, and make the real one narrower still.", "The ground state's values with spin–orbit coupling are our DFT code's without it, plus the changes that VASP finds in r²SCAN, since our DFT code can't add it with our PAW files that hold 4f electrons in the core."], "structure": {"cell": {"a": 8.447, "c": 24.158}, "sites": [["Cs", "3a", 0, 0, 0], ["Cs", "9e", 0.5, 0, 0], ["Pr", "9d", 0.5, 0, 0.5], ["Bi", "3b", 0, 0, 0.5], ["S", "6c", 0, 0, 0.2301], ["S", "18h", 0.1655, 0.8345, 0.5634]], "relaxed_in": "r²SCAN+rVV10", "starting_structure": "a calculated one from the Alexandria database"}, "values": {"refractive_index_at_long_wavelengths": 2.29, "electronic_permittivity": 5.22, "refractive_index_at_589_nm": 2.42, "refractive_index_at_589_nm_by_polarisation": {"across c": 2.47, "along c": 2.32}, "birefringence_at_long_wavelengths": 0.112, "birefringence_at_589_nm": 0.149, "abbe_number": 12, "onset_of_direct_absorption_at_1_per_μm_eV": 3.36, "onset_above_band_gap_eV": 0.45, "onset_of_direct_absorption_at_10_per_μm_eV": 3.76, "direct_absorption_at_589_nm_per_μm": 0, "efficiency_of_an_ideal_solar_cell_0.5_μm_thick_by_direct_absorption_percent": 1.8}, "ground_state": {"method": "r²SCAN+rVV10", "program": "our DFT code", "energy_above_hull_meV_per_atom": 1, "magnetic_order_without_4f_moments": "none"}, "notes_on_the_results": {"notes": ["Every transition is moved up by 0.62 eV, which makes the least direct gap 3.24 eV, as in HSE06. The band gap in HSE06 is 2.91 eV, and without phonons nothing is absorbed between the two. The calculated cell is nearly 4 copies of a smaller one, whose bands it folds together, so the least direct gap here may be an indirect gap of that smaller cell.", "The transition across r²SCAN+rVV10's least direct gap, at Γ in this cell's folded zone, is weak: its Kane energy 2|p|²/m is 0.39 eV, as a mean over polarisations (0.54 across c and 0.07 along c). Several states lie at each end, and the Kane energy is summed over those at one end. The first transition at that point whose mean Kane energy is 1 eV or more lies 0.32 eV higher.", "Some polarisation reaches 1 per μm at 3.31 eV, and at 3.52 eV all of them do, a spread of 0.21 eV. By axis, it is first reached at 3.31 eV across c and 3.52 eV along c.", "Up to 10 eV, the mean ε₂, smoothed by 0.1 eV, has peaks of 7.5 at 4.9 eV and 6.8 at 7.4 eV.", "Sunlight (AM1.5G) offers 2.4 mA/cm² above the band gap of 2.91 eV, of which a film 500 nm thick on a mirror, with no reflection at its front, absorbs 0.7 by direct transitions. With only the radiative loss of a perfect absorber with that gap, a film's efficiency would be 1.8%."]}, "run_times": {"this_property": ["Our DFT code, HSE06 single point with band energies (16 atoms, 25 k-points, bands at 3 k-points): 3.0 min on 16 vCPUs (Intel Xeon).", "Our DFT code, r²SCAN+rVV10 single point with independent-particle optics (16 atoms, 50 k-points, 168 bands, k·p interpolation between the k-points): 87 s on 4 vCPUs (Intel Xeon).", "Our DFT code, r²SCAN+rVV10 single point with independent-particle optics (16 atoms, 50 k-points, 1 k-point for the optics, 51 empty bands): 54 s on 4 vCPUs (Intel Xeon).", "Together these used 58 vCPU-minutes."]}}